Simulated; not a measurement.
{"formula": "KSrScBr6", "space_group": "P-31c", "property": "effective masses", "method": {"name": "r²SCAN+rVV10 without spin–orbit coupling or phonons, as the bare bands' conductivity masses, averaged over each edge's carriers at 300 K", "program": "The DFT code and BoltzTraP2 26.3.1"}, "notes": ["A carrier's mass is the harmonic mean over directions.", "The distance to the next band is the least at one k-point, among the states within 0.1 eV of the edge.", "The remaining notes are on the crystal's structure and ground state.", "The gap of a halide in r²SCAN+rVV10 is typically 25 to 35% too narrow, by our tests."], "caution": "Some of these results are doubtful; see the notes after them.", "structure": {"cell": {"a": 7.444, "c": 13.162}, "sites": [["K", "2b", 0, 0, 0], ["Sr", "2c", "1/3", "2/3", 0.25], ["Sc", "2d", "2/3", "1/3", 0.25], ["Br", "12i", 0.0381, 0.3839, 0.6315]], "relaxed_in": "r²SCAN+rVV10", "starting_structure": "a calculated one from the Alexandria database"}, "values": {"electron_mass_mₑ": 23, "electron_masses_by_direction_mₑ": {"in the ab plane": 19, "along c": 36}, "electron_density_of_states_mass_mₑ": 25, "effective_density_of_conduction_states_at_300_K_per_cm3": 3.2e+21, "conduction_bottom_at": "M", "distance_to_the_next_conduction_band_eV": 0.0, "hole_mass_mₑ": 3.6, "hole_masses_by_direction_mₑ": {"in the ab plane": 14, "along c": 1.5}, "hole_density_of_states_mass_mₑ": 7.1, "effective_density_of_valence_states_at_300_K_per_cm3": 4.7e+20, "valence_top_at": "Γ", "distance_to_the_next_valence_band_eV": 0.0}, "ground_state": {"method": "r²SCAN+rVV10", "program": "dft", "energy_above_hull_meV_per_atom": 36, "magnetic_order": "none"}, "notes_on_the_results": {"notes": ["Two bands meet at the conduction bottom, to within 5 meV."], "on_the_method": {"known_error": "We have no test on bands as narrow as its electrons' and holes', whose masses depend strongly on the functional, and whose real carriers often hop as small polarons."}}, "run_times": {"this_property": ["r²SCAN+rVV10 single point with band energies, 5 runs (18 atoms, 18 k-points): from 7 s (bands at 24 k-points) to 58 s (bands at 320 k-points) on 16 vCPUs, summing to 2.5 min.", "r²SCAN+rVV10 single point with band energies (18 atoms, 18 k-points, bands at 1 k-point): 17 s on 4 vCPUs (Intel Xeon).", "BoltzTraP2, band interpolation and Boltzmann transport (18 atoms, 17 bands, 380 irreducible k-points): 7 s on 4 vCPUs (AMD EPYC).", "Together these used 41 vCPU-minutes."]}}